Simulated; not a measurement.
{"formula": "TlAgBiCl6", "space_group": "C2", "property": "magnetic ground state among collinear orders", "method": {"name": "r²SCAN+rVV10", "program": "dft", "known_error": "On insulators without a U in our tests, it told rightly whether a magnet has a net moment or is an antiferromagnet in 124 of 135, missed measured ordered moments by 0.4 μB on average, and gave an order to 9 of 22 that really have none. Its competing phases and elements may have used any of our builds. Put on one zero, their energies agreed within 0.13 meV per atom in nine of ten, but about one magnetic run in fifty ended in another state."}, "notes": ["The moments are spins alone, and a site's is that within a sphere whose radius is about 0.4 of its atom's shortest bond.", "A label such as Cl1 counts that element's sites, in the structure's order.", "The values with spin–orbit coupling rest on a further run, with no atom moved and the spins started along c. All the others leave it out.", "Without a U, the gap in r²SCAN+rVV10 of a compound with moments on an open d shell can be several times too narrow."], "caution": "Some of these results are doubtful; see the notes after them.", "structure": {"cell": {"a": 7.059, "b": 11.704, "c": 6.555, "beta": 93.42}, "sites": [["Tl", "2a", 0, 0, 0], ["Ag", "2b", 0, 0.327, 0.5], ["Bi", "2b", 0, 0.6662, 0.5], ["Cl", "4c", 0.1386, 0.4765, 0.7314], ["Cl", "4c", 0.1745, 0.809, 0.7548], ["Cl", "4c", 0.1767, 0.1769, 0.7098]], "relaxed_in": "r²SCAN+rVV10", "starting_structure": "a calculated one from the Alexandria database"}, "values": {"magnetic_order": "antiferromagnetic", "kind_of_order_is_decided_in_this_method": true, "net_moment_μB_per_formula_unit": 0.0, "site_moments_μB": {"Ag": [0.33, -0.33], "Cl1": [0.11, -0.11], "Cl3": [0.09, -0.09]}, "with_spin_orbit": {"sizes_of_spin_moments_μB": {"Ag": 0.32}}, "without_it_on_the_same_k_points": {"sizes_of_spin_moments_μB": {"Ag": 0.33}}, "list_of_orders": [{"order": "the ground state's order (spins opposed in none of the Ag–Ag pairs at 6.58 Å and half at 6.84 Å)", "energy_meV_per_magnetic_atom": -10.6}, {"order": "spins opposed in all of the Ag–Ag pairs at 6.58 Å and none at 6.84 Å", "energy_meV_per_magnetic_atom": -10.4}, {"order": "spins opposed in all of the Ag–Ag pairs at 6.58 Å and all at 6.84 Å", "energy_meV_per_magnetic_atom": -9.8}, {"order": "parallel spins", "energy_meV_per_magnetic_atom": 0}]}, "ground_state": {"method": "r²SCAN+rVV10", "program": "dft", "energy_above_hull_meV_per_atom": 64}, "notes_on_the_results": {"notes": ["By their coarse meshes of k-points, the list's energies can be several meV off.", "Spins are parallel out to 6.55 Å, and opposed in half of the Ag–Ag pairs at 6.83 Å and in all at 7.06 Å. The spins form alternating (110) layers, 6.0 Å apart.", "This is the lowest state found from seven collinear starts. The list's distances and energies, per Ag, are from rougher runs with fewer k-points, on the structure relaxed from parallel spins. With the two compared states relaxed and with the full k-points, this state lies 12.3 meV per Ag below parallel spins. The list leaves out further states, from +1.7 up."]}}